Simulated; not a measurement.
{"formula": "SrHf2S4", "space_group": "Cmcm", "property": "relaxed structure and formation energy", "method": {"name": "r²SCAN", "program": "dft", "known_error": "On compounds other than oxides and halides in our tests, it missed measured formation enthalpies by 0.06 eV per atom and volumes by 1.6% on average. Its competing phases and elements may have used any of our builds. Put on one zero, their energies agreed within 0.13 meV per atom in nine of ten, but about one magnetic run in fifty ended in another state."}, "notes": ["A learned potential took the relaxation's first steps, and DFT finished it. No distortion of lower symmetry was looked for, except any that an order of spins or orbitals brings, so the crystal may be unstable against one.", "The values with spin–orbit coupling rest on a further run, with no atom moved. All the others leave it out.", "The hull is built from a list of measured and predicted phases of these elements, in the same method. Most of those were relaxed by a learned potential and then loosely by DFT, which in a few left the potential's cell as it was.", "In our tests the cohesive energies of 22 transition metals missed by 0.4 eV per atom on average, and a compound carries its elements' errors in proportion.", "The states at the Fermi level are averaged over about 0.1 eV.", "A label such as S1 counts that element's sites, in the structure's order.", "Our list of phases has no other structure of this formula, so none was compared."], "structure": {"cell": {"a": 3.807, "b": 12.164, "c": 12.792}, "sites": [["Sr", "4c", 0, 0.1184, 0.25], ["Hf", "8f", 0, 0.3788, 0.0605], ["S", "4a", 0, 0, 0], ["S", "4c", 0, 0.4348, 0.25], ["S", "8f", 0, 0.2648, 0.609]], "relaxed_in": "r²SCAN", "before_relaxation": {"source": "a calculated one from the Alexandria database", "space_group": "Cmcm", "cell": {"a": 3.815, "b": 12.202, "c": 12.826}, "sites": [["Sr", "4c", 0, 0.118, 0.25], ["Hf", "8f", 0, 0.3787, 0.0608], ["S", "4a", 0, 0, 0], ["S", "4c", 0, 0.4337, 0.25], ["S", "8f", 0, 0.2647, 0.6088]]}}, "values": {"formation_energy_eV_per_atom": -1.904, "energy_above_hull_meV_per_atom": 79, "cohesive_energy_eV_per_atom": 5.67, "band_gap_eV": 0.0, "states_at_fermi_level_per_eV_per_atom": 0.28, "unenhanced_sommerfeld_coefficient_mJ_per_K2_per_mol_of_atoms": 0.67, "density_g_per_cm3": 6.42, "volume_Å3_per_atom": 21.15, "magnetic_order": "none", "formation_energy_with_spin_orbit_eV_per_atom": -1.902, "band_gap_with_spin_orbit_eV": 0.0, "states_at_fermi_level_with_spin_orbit_per_eV_per_atom": 0.29, "dimensions_of_bonding": 3, "is_polar": false, "nearest_neighbours_Å": {"Hf–S": 2.52, "Sr–S": 2.93}, "neighbours": {"Sr": "8 S (2 at 2.93, 4 at 2.98 and 2 at 3.51 Å) [1 more S at 3.85 Å]", "Hf": "6 S at 2.52 to 2.66 Å and 1 Hf at 3.33 Å [HfS₆ octahedron, angles 81 to 98°]", "S1": "4 Hf at 2.53 Å and 2 Sr at 3.51 Å", "S2": "2 Hf at 2.52 Å (149° apart) and 2 Sr at 2.93 Å", "S3": "3 Hf (1 at 2.57 and 2 at 2.66 Å) and 2 Sr at 2.98 Å"}, "shortest_distances_of_other_pairs_Å": {"Sr–Sr": 3.81, "Sr–Hf": 3.99}, "lowest_mixture_of_other_formulas": [{"formula": "SrHf3S6", "space_group": "C2/m", "share_of_atoms": 0.714, "formation_energy_eV_per_atom": -1.946, "structure_is_from": "our own calculations"}, {"formula": "HfS", "space_group": "P-6m2", "share_of_atoms": 0.143, "formation_energy_eV_per_atom": -1.689, "structure_is_from": "the Materials Project"}, {"formula": "SrS", "space_group": "Fm-3m", "share_of_atoms": 0.143, "formation_energy_eV_per_atom": -2.464, "structure_is_from": "the Materials Project"}], "energy_above_that_mixture_meV_per_atom": 79}, "notes_on_the_results": {"notes": ["Through its 8 S, Sr shares faces with 2 Sr, edges with 10 Hf, and corners with 2 Sr and 4 Hf. Through its 6 S, Hf shares edges with 5 Sr and 5 Hf, and corners with 2 Sr and 3 Hf (Hf–S–Hf 149 to 180°).", "The formation energy is relative to fcc Sr (ferromagnetic in r²SCAN, unlike the real metal; the moments lower that metal by about 8 meV per Sr atom), hcp Hf and orthorhombic S₈.", "No lower state came from starting with parallel or opposed spins.", "It has no gap, as the valence and conduction bands overlap, by at least 0.59 eV.", "With spin–orbit coupling it has no gap, as the valence and conduction bands overlap by at least 0.54 eV. Without it there is none, as they overlap by at least 0.59 eV. The two overlaps come from different k-points, so a change in them needn't all be the coupling's."]}, "run_times": {"relaxation_and_ground_state": ["The learned potential PET-MAD, first guess at the structure, which DFT may not use (14 atoms): 11 s on 4 vCPUs (Intel Xeon).", "r²SCAN single point, 8 runs (14 atoms): from 18 s (108 k-points, light settings) to 41 s (108 k-points, spin-polarised, light settings) on 4 vCPUs, summing to 3.4 min.", "r²SCAN single point, 5 runs: from 12 s (14 atoms, 324 k-points) to 34 s (28 atoms, 81 k-points, spin-polarised, light settings) on 16 vCPUs, summing to 1.8 min.", "r²SCAN relaxation (14 atoms, 180 k-points, 5 steps): 10 s on 16 vCPUs (AMD EPYC).", "r²SCAN single point with band energies, 4 runs (14 atoms, 180 k-points): from 7 s (bands at 22 k-points) to 25 s (bands at 433 k-points) on 16 vCPUs, summing to 62 s.", "r²SCAN single point with density of states (14 atoms, 96 k-points, 768-point k-mesh for the density of states): 29 s on 16 vCPUs (AMD EPYC).", "r²SCAN+SOC single point with density of states (14 atoms, 96 k-points, 768-point k-mesh for the density of states): 44 s on 16 vCPUs (AMD EPYC).", "r²SCAN+SOC single point with band energies (14 atoms, 96 k-points, bands at 14 k-points): 35 s on 16 vCPUs (Intel Xeon).", "Together these used 90 vCPU-minutes."]}}